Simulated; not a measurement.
{"formula": "Ba2Au6Ga", "space_group": "P-3m1", "property": "Mössbauer parameters", "of": {"nucleus": "197Au"}, "method": {"name": "r²SCAN", "program": "dft", "known_error": "Those of linear gold(I) were 11 to 38% too small, and those of square-planar gold(III) up to 1.9 mm/s off, most of all where the measured one is near zero."}, "notes": ["Spin–orbit coupling is left out, which can move the gradients at and beside Au. In our tests it moved some heavy elements' by next to nothing, and Bi's in Bi₂Se₃ by over half.", "Where the asymmetry is near 1, the signs and Vzz's axis say little.", "The line was fitted to shifts from −1.47 to +2.45 mm/s, so one outside that range may be further off."], "values": {"sites": {"Au": {"isomer_shift_mm_per_s": null, "quadrupole_splitting_mm_per_s": 1.43, "Vzz_1e21_V_per_m2": 11.9, "asymmetry": 0.91, "Vzz_axis": "at right angles to c"}}}, "structure": {"cell": {"a": 6.402, "c": 5.947}, "sites": [["Ba", "2d", "1/3", "2/3", 0.1698], ["Au", "6i", 0.1764, 0.8236, 0.6845], ["Ga", "1a", 0, 0, 0]], "relaxed_in": "r²SCAN", "starting_structure": "a calculated one from the Alexandria database"}, "ground_state": {"method": "r²SCAN", "program": "dft", "energy_above_hull_meV_per_atom": 96, "magnetic_order": "none"}, "notes_on_the_results": {"notes": ["The parameters are for atoms at rest. Velocities are for the γ ray of 77.3 keV. The splitting has the sign of eQVzz, for the ground level's tabulated quadrupole moment Q of +547 mb (Stone, IAEA, INDC(NDS)-0833, 2021).", "At Au the isomer shift comes out as +4.34 mm/s.", "By Löwdin's projections in the DFT code, Au's d orbitals hold 9.73 electrons, and dxy + dx²−y² − (dxz + dyz)/2 − dz² is 0.00, with z along the axis of Vzz. These counts move charge from anions to cations, so they compare only between sites with like neighbours, and to about 0.03 electron. A positive imbalance makes Vzz more positive, but uneven p orbitals, which aren't counted, often outweigh it.", "The isomer shift is against a source in Pt, from the density at the nucleus by a straight line that is fitted to the measured shifts of 12 sites. It misses those by nearly a fifth of their range, so the shift isn't given as a value."]}, "run_times": {"this_property": ["r²SCAN single point with electric field gradients (9 atoms, 2,250 k-points): 66 s on 4 vCPUs (Intel Xeon).", "r²SCAN single point with electric field gradients on a coarser k-mesh as a check (9 atoms, 1,125 k-points): 43 s on 4 vCPUs (Intel Xeon).", "r²SCAN single point (9 atoms, 486 k-points): 32 s on 4 vCPUs (AMD EPYC).", "Together these used 9.4 vCPU-minutes."]}}